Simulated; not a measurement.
{"formula": "CaNi4Zn", "space_group": "P-6m2", "property": "magnetic moments under pressure", "method": {"name": "r²SCAN, from cells of slightly less and more volume with the shape and atoms relaxed, at 0 K", "program": "dft", "known_error": "In our tests of r²SCAN on three strongly magnetic metals, the net moment's fall with pressure was within 12% of the measured one in two of them, but three times too small in YFe₂, and in 29 crystals whose d ln m/d ln V was 1 or more, another meta-GGA found no magnetic order in half, and typically differed by a factor of two in the rest."}, "caution": "The crystal's structure or ground state is in some doubt; see the notes after the results.", "structure": {"cell": {"a": 4.966, "c": 3.898}, "sites": [["Ca", "1a", 0, 0, 0], ["Ni", "1c", "1/3", "2/3", 0], ["Ni", "3k", 0.498, 0.502, 0.5], ["Zn", "1e", "2/3", "1/3", 0]], "relaxed_in": "r²SCAN", "starting_structure": "a calculated one, made by putting other elements into a structure from the Materials Project or the Crystallography Open Database and relaxing it with the learned potential PET-OMat"}, "values": {"log_moment_slope_with_log_volume": 2.63, "hydrostatic_bulk_modulus_GPa": 124}, "ground_state": {"method": "r²SCAN", "program": "dft", "energy_above_hull_meV_per_atom": 0, "magnetic_order": "ferromagnetic"}, "notes_on_the_results": {"notes": ["With 2% less and more volume (steps of 0.02 in ln V), and the shape and atoms relaxed, in the same magnetic order, the pressure changes by +2.60 and −2.37 GPa, which is a bulk modulus of 124 GPa. Each 1% of volume changes a by 0.41% and c by 0.19%.", "The integral of the spin density's size, which is 0.29 μB per atom, changes by −5.17% when squeezed and by +5.36% when stretched, so d ln m/d ln V is 2.63. The net moment changes by −0.050 and +0.054 μB per formula unit.", "The remaining notes are on the crystal's structure and ground state.", "DFT often gives a metal weak moments that the real one lacks, so this one's may not be real."]}, "run_times": {"this_property": ["r²SCAN relaxation in a fixed cell, 5 runs (6 atoms, 1,300 k-points, spin-polarised): from 15 s (1 step) to 28 s (3 steps) on 16 vCPUs (AMD EPYC), summing to 1.7 min."]}}